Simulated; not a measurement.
{"formula": "TiPt9Zn2", "space_group": "P4/mmm", "property": "relaxed structure and formation energy", "method": {"name": "r²SCAN", "program": "our DFT code", "known_error": "On alloys and other crystals with few anions or none in our tests, it missed measured formation enthalpies by 0.05 eV per atom and volumes by 1.5% on average. Its competing phases and elements may have used any of our builds. Put on one zero, their energies agreed within 0.13 meV per atom in nine of ten, but about one magnetic run in fifty ended in another state."}, "notes": ["A learned potential took the relaxation's first steps, and DFT finished it. No distortion of lower symmetry was looked for, except any that an order of spins or orbitals brings, so the crystal may be unstable against one.", "The values with spin–orbit coupling rest on a further run, with no atom moved. All the others leave it out. In our tests on six compounds, our DFT code and VASP differed by 0.01 eV per atom on average in the coupling's effect on the formation energy.", "The hull is built from a list of measured and predicted phases of these elements, in the same method. Most of those were relaxed by a learned potential and then loosely by DFT, which in a few left the potential's cell as it was.", "In our tests the cohesive energies of 22 transition metals missed by 0.4 eV per atom on average, and a compound carries its elements' errors in proportion.", "The states at the Fermi level are averaged over about 0.1 eV.", "A label such as Pt1 counts that element's sites, in the structure's order.", "The formation energy is relative to ω-Ti (lower in r²SCAN than its usual form), fcc Pt and hcp Zn.", "Our list of phases has no other structure of this formula, so none was compared."], "structure": {"cell": {"a": 3.905, "c": 11.676}, "sites": [["Ti", "1a", 0, 0, 0], ["Pt", "1c", 0.5, 0.5, 0], ["Pt", "2e", 0, 0.5, 0.5], ["Pt", "2h", 0.5, 0.5, 0.3329], ["Pt", "4i", 0, 0.5, 0.1649], ["Zn", "2g", 0, 0, 0.3374]], "relaxed_in": "r²SCAN", "before_relaxation": {"source": "a calculated one from the Alexandria database", "space_group": "P4/mmm", "cell": {"a": 3.933, "c": 11.804}, "sites": [["Ti", "1a", 0, 0, 0], ["Pt", "1c", 0.5, 0.5, 0], ["Pt", "2e", 0, 0.5, 0.5], ["Pt", "2h", 0.5, 0.5, 0.3321], ["Pt", "4i", 0, 0.5, 0.1642], ["Zn", "2g", 0, 0, 0.3367]]}}, "values": {"formation_energy_eV_per_atom": -0.587, "energy_above_hull_meV_per_atom": 3, "cohesive_energy_eV_per_atom": 5.48, "band_gap_eV": 0.0, "states_at_fermi_level_per_eV_per_atom": 0.77, "unenhanced_sommerfeld_coefficient_mJ_per_K2_per_mol_of_atoms": 1.81, "density_g_per_cm3": 18.04, "volume_Å3_per_atom": 14.84, "magnetic_order": "none", "formation_energy_with_spin_orbit_eV_per_atom": -0.562, "band_gap_with_spin_orbit_eV": 0.0, "states_at_fermi_level_with_spin_orbit_per_eV_per_atom": 0.78, "dimensions_of_bonding": 3, "is_polar": false, "nearest_neighbours_Å": {"Pt–Zn": 2.72, "Pt–Pt": 2.74, "Ti–Pt": 2.74}, "neighbours": {"Ti": "12 Pt (8 at 2.74 and 4 at 2.76 Å) [cuboctahedron]", "Pt1": "8 Pt at 2.74 Å and 4 Ti at 2.76 Å [cuboctahedron]", "Pt2": "4 Zn at 2.72 Å and 8 Pt at 2.76 Å [cuboctahedron]", "Pt3": "8 Pt (4 at 2.76 and 4 at 2.77 Å) and 4 Zn at 2.76 Å [cuboctahedron]", "Pt4": "2 Ti at 2.74 Å, 8 Pt (2 at 2.74, 4 at 2.76 and 2 at 2.77 Å) and 2 Zn at 2.81 Å [cuboctahedron]", "Zn": "12 Pt (4 at 2.72, 4 at 2.76 and 4 at 2.81 Å) [cuboctahedron]"}, "shortest_distances_of_other_pairs_Å": {"Zn–Zn": 3.8, "Ti–Ti": 3.91, "Ti–Zn": 3.94}, "lowest_mixture_of_other_formulas": [{"formula": "TiPt6Zn", "space_group": "P4/mmm", "share_of_atoms": 0.667, "formation_energy_eV_per_atom": -0.703, "structure_is_from": "Alexandria"}, {"formula": "Pt3Zn", "space_group": "Pm-3m", "share_of_atoms": 0.333, "formation_energy_eV_per_atom": -0.364, "structure_is_from": "the Materials Project"}], "energy_above_that_mixture_meV_per_atom": 3}, "notes_on_the_results": {"notes": ["The relaxed crystal is itself among the listed phases, one from Alexandria.", "No lower state came from starting with parallel or opposed spins."]}, "run_times": {"relaxation_and_ground_state": ["The learned potential PET-MAD, first guess at the structure, which DFT may not use (12 atoms): 11 s on 4 vCPUs (AMD EPYC).", "Our DFT code, r²SCAN single point, 12 runs (12 atoms): from 12 s (243 k-points, light settings) to 25 s (243 k-points, spin-polarised, light settings) on 4 vCPUs (AMD EPYC), summing to 4.4 min.", "Our DFT code, r²SCAN single point, 2 runs (12 atoms, 243 k-points, spin-polarised, light settings): 14 to 15 s each on 16 vCPUs (AMD EPYC).", "Our DFT code, r²SCAN relaxation (12 atoms, 196 k-points, 5 steps): 9 s on 16 vCPUs (AMD EPYC).", "Our DFT code, r²SCAN single point with band energies (12 atoms, 256 k-points, bands at 126 k-points): 14 s on 16 vCPUs (AMD EPYC).", "Our DFT code, r²SCAN single point with density of states (12 atoms, 128 k-points, 1,024-point k-mesh for the density of states): 31 s on 4 vCPUs (AMD EPYC).", "Our DFT code, r²SCAN+SOC single point with density of states (12 atoms, 128 k-points, 1,024-point k-mesh for the density of states): 34 s on 16 vCPUs (AMD EPYC).", "Together these used 43 vCPU-minutes."]}}